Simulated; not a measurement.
{"formula": "SrFeIrO6", "space_group": "P312", "property": "Mössbauer parameters", "of": {"nucleus": "193Ir"}, "method": {"name": "r²SCAN", "program": "our DFT code", "known_error": "In our tests its isomer shifts missed 7 measured ones by 0.12 mm/s on average, of a range of 2.5, but none was in an alloy."}, "notes": ["The parameters are for atoms at rest. They are calculated with harder PAW data than usual. Velocities are for the γ ray of 73 keV. They are calculated without the U, on the structure and in the magnetic order that r²SCAN+U gave. The splitting has the sign of eQVzz, for the ground level's tabulated quadrupole moment Q of +751 mb (Stone, IAEA, INDC(NDS)-0833, 2021).", "The hyperfine field rests on the calculated magnetic order, leaves out its orbital and dipolar parts, which can be as large, and isn't given as a value. It has hardly been tested at this nucleus, and may be several times off.", "The isomer shift is against Ir metal, from the density at the nucleus by a straight line that is fitted to the measured shifts of 7 sites. So few sites make the known error itself unsure, and five of them are complex ions, which we calculated in salts of our own choice. We have compared this nucleus's splitting with measurement in only one oxide, where they agreed.", "Spin–orbit coupling is left out, which can move the gradients at and beside Ir. In our tests it moved some heavy elements' by next to nothing, and Bi's in Bi₂Se₃ by over half.", "The gradients are those of the magnetic state, whose order, uneven filling of the orbitals or slight distortion can give a site a gradient or an asymmetry that the structure's symmetry forbids.", "In our repeats, our DFT code's and VASP's largest splittings of this nucleus differed by over a quarter in 8 of 34 crystals.", "The gradient at Ir depends on how its open d shell is filled, which spin–orbit coupling, left out here, can change. In our tests on four salts of Fe with nearly degenerate d orbitals, the splittings were mostly 1.6 to 3 times too large.", "The line was fitted to shifts from −2.26 to +0.26 mm/s, so one outside that range may be further off.", "The remaining notes are on the crystal's structure and ground state.", "With spin–orbit coupling a gap in r²SCAN+U is usually too narrow, so it needn't be nearer the real one than the gap without.", "The magnetic orders were compared without spin–orbit coupling, which is strong on Ir, and can change which is lowest.", "r²SCAN+U can choose the wrong magnetic order, or give one to a crystal that really has none."], "caution": "The crystal's structure or ground state is in some doubt; see the notes after the results.", "values": {"sites": {"Ir": {"isomer_shift_mm_per_s": 0.97, "contact_hyperfine_field_T": null}}}, "structure": {"cell": {"a": 5.121, "c": 5.391}, "sites": [["Sr", "1a", 0, 0, 0], ["Fe", "1d", "1/3", "2/3", 0.5], ["Ir", "1f", "2/3", "1/3", 0.5], ["O", "6l", 0.3757, 0.0045, 0.6978]], "relaxed_in": "r²SCAN+U (U = 2.5 eV on Fe)", "starting_structure": "a calculated one from the Alexandria database"}, "ground_state": {"method": "r²SCAN+U", "program": "our DFT code", "energy_above_hull_meV_per_atom": 46, "magnetic_order": "antiferromagnetic", "kind_of_order_is_decided_in_this_method": false}, "notes_on_the_results": {"notes": ["At Ir the calculation gives a contact hyperfine field of size 96.6 T.", "By Löwdin's projections, Ir's d orbitals hold 6.54 electrons, and dxy + dx²−y² − (dxz + dyz)/2 − dz² is +0.06, with z along the axis of Vzz. These counts move charge from anions to cations, so they compare only between sites with like neighbours, and to about 0.03 electron. A positive imbalance makes Vzz more positive, but uneven p orbitals, which aren't counted, often outweigh it.", "The remaining notes are on the crystal's structure and ground state.", "The magnetic order is undecided, since the states that were compared may fill their orbitals differently.", "In its magnetic order, a distortion strains the crystal by up to 2.0% and shifts atoms by up to 0.09 Å, which is averaged out in the structure that is given.", "The electrons with a U may settle in several states, and this is the lowest that a search found in this cell.", "The crystal has moments on Ir, which has no U, and in our tests on such compounds the gap in r²SCAN+U was typically a third of HSE06's."]}, "run_times": {"this_property": ["Our DFT code, r²SCAN single point (18 atoms, 36 k-points, spin-polarised): 47 s on 4 vCPUs (AMD EPYC).", "Our DFT code, r²SCAN single point, 2 runs (18 atoms, 150 k-points, spin-polarised): 73 to 80 s each on 16 vCPUs (AMD EPYC).", "Our DFT code, r²SCAN single point with electric field gradients (18 atoms, 150 k-points, spin-polarised, 800 eV cutoff): 2.6 min on 16 vCPUs (AMD EPYC).", "Together these used 85 vCPU-minutes."]}}